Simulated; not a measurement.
{"material": "Li on AlGaN₂(0001)", "family": "contacts to nitride semiconductors", "design": {"semiconductor": "AlGaN2", "face": "(0001)", "contact": "Li"}, "name": "Li on AlGaN₂(0001)", "semiconductor": "AlGaN2", "semiconductor_face": "(0001)", "contact": "Li", "contact_structure": "bcc", "contact_space_group": "Im-3m", "spin": "none, so any magnetic order is left out", "terminating_element": null, "segregated_element": null, "method": "Periodic cells of alternating semiconductor and contact, each with two interfaces and its own orientation of the contact, which takes the strain. The learned potential PET-MAD chose each cell's endings and arrangement. Our DFT code then relaxed all but the semiconductor's middle in r²SCAN (PAW, 480 eV). A barrier joins r²SCAN's Fermi level to the bulk's HSE06 band edges through the electrostatic potential in that middle, with spin–orbit coupling in the valence edge. It is the named face's, and the interface energy is the mean of that face's and the opposite one's. The interface energy is against the bulk semiconductor and the strained contact, whose strain energy is the learned potential's, at the chemical potentials given, which are in the middle of any range that is left free, and against the pure element for any added atoms. That with no reservoir has each cell at the potentials that favour it least, of those that the two crystals allow with the difference between the two mixed elements held as given. A relaxation has settled once its forces are under 0.12 eV/Å and the next step promises under 0.03 eV, or once they are under 0.35 eV/Å and two steps have gained under 0.03 eV.", "check_against_measurements": {"summary": "This method failed its comparison with measurements on such contacts. Against published electron barriers of 13 contacts on GaN and AlN, it was 1.16 eV off (root mean square), though studies of n-type and p-type layers differ by more than that among themselves. Within one study, the difference between two contacts was 1.00 eV off, which is worse than the 0.42 eV of predicting none. AlGaN₂, BN, most compounds and interface energies are unchecked. That comparison came before the search was made to favour stoichiometric faces, and a rerun of most of its cases was still worse than predicting none. The calculated gaps of GaN and AlN are 3.15 and 5.61 eV, against a measured 3.43 (Liu et al., MRS Proceedings) and 6.02 (Physical Review B 82, 075208, 2010). So these values are this method's, and aren't known to be a real contact's.", "properties": {}}, "notes": ["with one cell, the barrier is that of the arrangement found, and another search could give a different one", "across this face the ordered alloy is a stack of pure planes, and each face is tried with only three of its four endings, so which parent compound's layer the contact meets, and a surplus of up to a plane, needn't be a preference", "on this polar face the barrier is rough, as the potential's slope in the semiconductor's middle is followed in a straight line to the face", "every interface is clean and at 0 K; the search lets the outer 3 to 4 Å of each crystal mix, which for a reactive metal can take up most or all of the contact, as that may be only 11 Å thick", "the search is short and can miss the lowest arrangement, and the barriers have no image lowering or band bending", "the k-mesh is shifted to leave out the zone's centre, so states at a band's very edge aren't sampled; a negative barrier means that the Fermi level lies in the band, and its size is rough", "VASP supplied the band edges' small steps from the k-mesh to the true extrema, and the spin–orbit shift", "the two mixed elements' chemical potentials differ as the energies of formation of AlN and GaN do, or as nearly as the contact allows", "in choosing the cells, any more or less N than a stoichiometric face has was priced at whichever end of the semiconductor's range of chemical potentials favours it least", "AlGaN₂ is an ordered crystal, which stands for the alloy with equal parts", "the search could add or remove outer atoms, so the element that meets the contact needn't be the one that usually ends this face"], "caution": "Some of these results are doubtful; see the notes after them.", "electron_barrier_eV": 0.76, "hole_barrier_eV": 3.43, "hse06_band_gap_eV": 4.18, "interface_energy_J_per_m2": 0.21, "interface_energy_with_no_reservoir_J_per_m2": 0.59, "values_are": "means over the cells", "cells_without_a_result": 0, "barrier_standard_error_eV": 0.27, "barrier_standard_error_is": "from the 0.27 eV by which such a contact's cells usually scatter", "chemical_potentials_against_the_elements_eV": {"Al": -2.6, "Ga": -0.65, "N": -0.65, "Li": 0.0}, "cells": [{"contact_face": "(110)", "contact_strains_percent": [6.6, -5.9], "area_angstrom2": 68.5, "formula": "Al32Ga32Li50N69", "electron_barrier_eV": 0.76, "hole_barrier_eV": 3.43, "interface_energy_J_per_m2": 0.21, "rough_electron_barrier_at_the_opposite_face_eV": 1.37, "k_mesh": [4, 4, 1], "largest_force_eV_per_angstrom": 0.105, "relaxation_settled": true, "thickest_mixed_layer_angstrom": 0.0, "contact_atoms": 50, "contact_atoms_over_3.6_angstrom_from_the_semiconductors": 28, "structure_from_the_learned_potential": {"lattice_angstrom": [[6.291, 0.0, 0.0], [0.0, 10.896, 0.0], [3.314, -5.068, 34.429]], "species": ["Li", "Li", "Li", "Li", "Li", "Li", "Li", "Li", "Li", "Li", "Li", "Li", "Li", "Li", "Li", "Li", "N", "N", "N", "N", "N", "N", "N", "N", "Ga", "Ga", "Ga", "Ga", "Ga", "Ga", "Ga", "Ga", "N", "N", "N", "N", "N", "N", "N", "N", "Al", "Al", "Al", "Al", "Al", "Al", "Al", "Al", "N", "N", "N", "N", "N", "N", "N", "N", "Ga", "Ga", "Ga", "Ga", "Ga", "Ga", "Ga", "Ga", "N", "N", "N", "N", "N", "N", "N", "N", "Al", "Al", "Al", "Al", "Al", "Al", "Al", "Al", "N", "N", "N", "N", "N", "N", "N", "N", "Ga", "Ga", "Ga", "Ga", "Ga", "Ga", "Ga", "Ga", "N", "N", "N", "N", "N", "N", "N", "N", "Al", "Al", "Al", "Al", "Al", "Al", "Al", "Al", "N", "N", "N", "N", "N", "N", "N", "N", "Ga", "Ga", "Ga", "Ga", "Ga", "Ga", "Ga", "Ga", "Al", "Al", "Al", "Al", "N", "N", "N", "Al", "N", "N", "N", "N", "N", "Al", "Al", "Al", "Li", "Li", "Li", "Li", "Li", "Li", "Li", "Li", "N", "Li", "N", "N", "N", "N", "Li", "Li", "Li", "Li", "Li", "Li", "Li", "Li", "Li", "Li", "Li", "Li", "Li", "Li", "Li", "Li", "Li", "Li", "Li", "Li", "Li", "Li", "Li", "Li", "Li"], "cartesian_positions_angstrom": [[0.756, 10.505, -14.871], [3.863, 10.505, -14.842], [2.249, 2.36, -14.807], [5.367, 2.344, -14.807], [5.362, 7.791, -14.899], [2.211, 7.766, -14.89], [3.765, 5.067, -14.822], [0.628, 5.066, -14.866], [4.718, 6.355, -11.757], [1.573, 6.355, -11.752], [3.144, 9.074, -11.759], [-0.002, 9.078, -11.76], [4.722, 0.902, -11.749], [1.575, 0.904, -11.758], [6.29, 3.632, -11.748], [3.144, 3.63, -11.75], [1.572, 8.168, -10.619], [4.716, 8.168, -10.621], [6.29, 5.446, -10.62], [3.145, 5.444, -10.617], [1.575, 2.721, -10.619], [4.719, 2.72, -10.619], [3.148, -0.005, -10.618], [0.002, 10.893, -10.62], [3.146, 7.262, -9.845], [6.29, 7.262, -9.845], [1.572, 4.538, -9.844], [4.719, 4.538, -9.844], [1.574, 9.985, -9.845], [4.721, 9.984, -9.844], [3.147, 1.812, -9.845], [0.002, 1.813, -9.844], [3.146, 7.265, -7.905], [6.292, 7.258, -7.903], [1.579, 4.538, -7.904], [4.714, 4.538, -7.904], [1.579, 9.986, -7.904], [4.716, 9.986, -7.903], [3.148, 1.819, -7.905], [6.292, 1.811, -7.903], [4.721, 8.17, -7.314], [1.573, 8.171, -7.313], [6.292, 5.441, -7.317], [3.147, 10.899, -7.311], [3.147, 5.451, -7.308], [6.294, 10.89, -7.316], [1.573, 2.722, -7.312], [4.722, 2.723, -7.312], [-0.001, -0.013, -5.437], [3.146, 0.011, -5.43], [1.564, 2.725, -5.432], [-0.001, 5.437, -5.437], [4.727, 2.722, -5.432], [3.145, 5.46, -5.426], [1.562, 8.172, -5.433], [4.728, 8.171, -5.434], [4.714, 9.987, -4.758], [1.578, 9.988, -4.758], [0.001, 1.806, -4.757], [4.715, 4.539, -4.757], [3.146, 1.825, -4.758], [1.576, 4.541, -4.756], [0.0, 7.254, -4.756], [3.146, 7.275, -4.757], [4.718, 9.988, -2.798], [1.573, 9.988, -2.798], [0.0, 1.816, -2.798], [4.718, 4.54, -2.798], [3.145, 1.816, -2.798], [1.573, 4.54, -2.798], [0.0, 7.264, -2.798], [3.145, 7.264, -2.798], [0.0, 0.0, -2.226], [3.145, 0.0, -2.226], [1.573, 2.724, -2.226], [0.0, 5.448, -2.226], [4.718, 2.724, -2.226], [3.145, 5.448, -2.226], [1.573, 8.172, -2.226], [4.718, 8.172, -2.226], [0.0, 0.0, -0.334], [3.145, 0.0, -0.334], [1.573, 2.724, -0.334], [0.0, 5.448, -0.334], [4.718, 2.724, -0.334], [3.145, 5.448, -0.334], [1.573, 8.172, -0.334], [4.718, 8.172, -0.334], [4.718, 9.988, 0.334], [1.573, 9.988, 0.334], [0.0, 1.816, 0.334], [4.718, 4.54, 0.334], [3.145, 1.816, 0.334], [1.573, 4.54, 0.334], [0.0, 7.264, 0.334], [3.145, 7.264, 0.334], [4.718, 9.988, 2.3], [1.573, 9.988, 2.3], [0.0, 1.816, 2.3], [4.718, 4.54, 2.3], [3.145, 1.816, 2.3], [1.573, 4.54, 2.3], [0.0, 7.264, 2.3], [3.145, 7.264, 2.3], [0.0, 0.0, 2.872], [3.145, 0.0, 2.872], [1.573, 2.724, 2.872], [0.0, 5.448, 2.872], [4.718, 2.724, 2.872], [3.145, 5.448, 2.872], [1.573, 8.172, 2.872], [4.718, 8.172, 2.872], [0.018, -0.002, 4.766], [3.121, 0.001, 4.979], [1.57, 2.757, 4.769], [0.032, 5.427, 4.749], [4.756, 2.768, 4.873], [3.13, 5.472, 4.812], [1.55, 8.144, 4.782], [4.661, 8.149, 4.728], [4.791, 9.914, 5.315], [1.476, 9.877, 5.432], [0.071, 1.796, 5.407], [4.732, 4.662, 5.396], [3.132, 1.908, 5.323], [1.58, 4.564, 5.484], [-0.034, 7.225, 5.491], [3.107, 7.284, 5.506], [3.18, -0.005, 7.153], [6.26, 10.87, 8.012], [4.799, 2.826, 7.429], [5.107, 8.001, 7.581], [4.762, 9.914, 7.345], [3.22, 1.857, 7.351], [1.579, 10.009, 7.471], [0.106, 5.775, 7.726], [6.333, 1.808, 7.42], [3.268, 7.333, 7.539], [4.795, 4.663, 7.521], [1.585, 4.584, 7.498], [0.143, 7.348, 8.86], [1.616, 2.699, 8.1], [1.918, 8.376, 8.492], [3.15, 5.517, 8.179], [4.222, 9.919, 9.402], [3.497, 1.645, 9.442], [1.699, 10.976, 9.976], [6.206, 1.788, 9.92], [4.882, 4.793, 10.036], [3.923, 7.328, 9.953], [6.447, 8.769, 10.255], [1.373, 6.565, 10.338], [1.784, 2.23, 9.883], [2.026, 4.048, 10.256], [3.136, 5.576, 10.04], [2.506, 8.902, 10.233], [4.769, 0.595, 10.378], [5.996, 10.677, 9.889], [3.723, 10.106, 11.489], [4.269, 1.932, 11.725], [1.636, 9.433, 12.039], [1.544, 2.154, 11.835], [2.947, 7.591, 12.051], [3.331, 5.111, 11.997], [5.86, 7.437, 12.849], [5.919, -0.031, 11.805], [6.287, 4.583, 12.743], [2.595, 0.645, 14.278], [5.835, 0.841, 14.496], [4.245, 3.326, 14.411], [4.848, 6.094, 14.932], [4.0, 9.019, 14.548], [1.393, 3.344, 14.746], [1.943, 6.318, 14.513], [0.84, 9.077, 14.732], [3.967, 1.737, 16.973], [0.863, 1.679, 17.096], [5.776, 4.374, 17.006], [7.006, 7.198, 17.094], [5.474, -0.928, 17.112], [2.637, 4.562, 17.099], [3.873, 7.374, 17.217], [2.336, -0.921, 17.116]]}, "structure_relaxed_in_r2scan": {"lattice_angstrom": [[6.291, 0.0, 0.0], [0.0, 10.896, 0.0], [3.39, -5.25, 34.444]], "species": ["Li", "Li", "Li", "Li", "Li", "Li", "Li", "Li", "Li", "Li", "Li", "Li", "Li", "Li", "Li", "Li", "N", "N", "N", "N", "N", "N", "N", "N", "Ga", "Ga", "Ga", "Ga", "Ga", "Ga", "Ga", "Ga", "N", "N", "N", "N", "N", "N", "N", "N", "Al", "Al", "Al", "Al", "Al", "Al", "Al", "Al", "N", "N", "N", "N", "N", "N", "N", "N", "Ga", "Ga", "Ga", "Ga", "Ga", "Ga", "Ga", "Ga", "N", "N", "N", "N", "N", "N", "N", "N", "Al", "Al", "Al", "Al", "Al", "Al", "Al", "Al", "N", "N", "N", "N", "N", "N", "N", "N", "Ga", "Ga", "Ga", "Ga", "Ga", "Ga", "Ga", "Ga", "N", "N", "N", "N", "N", "N", "N", "N", "Al", "Al", "Al", "Al", "Al", "Al", "Al", "Al", "N", "N", "N", "N", "N", "N", "N", "N", "Ga", "Ga", "Ga", "Ga", "Ga", "Ga", "Ga", "Ga", "Al", "Al", "Al", "Al", "N", "N", "N", "Al", "N", "N", "N", "N", "N", "Al", "Al", "Al", "Li", "Li", "Li", "Li", "Li", "Li", "Li", "Li", "N", "Li", "N", "N", "N", "N", "Li", "Li", "Li", "Li", "Li", "Li", "Li", "Li", "Li", "Li", "Li", "Li", "Li", "Li", "Li", "Li", "Li", "Li", "Li", "Li", "Li", "Li", "Li", "Li", "Li"], "cartesian_positions_angstrom": [[0.527, 10.692, -14.731], [3.638, 10.652, -14.653], [1.865, 2.524, -14.613], [5.068, 2.506, -14.624], [5.201, 7.86, -14.721], [2.03, 7.869, -14.809], [3.547, 5.128, -14.806], [0.411, 5.193, -14.864], [4.741, 6.318, -11.812], [1.592, 6.327, -11.815], [3.166, 9.066, -11.803], [0.026, 9.079, -11.816], [4.756, 0.895, -11.804], [1.605, 0.899, -11.802], [6.32, 3.626, -11.799], [3.174, 3.616, -11.798], [1.594, 8.158, -10.594], [4.738, 8.157, -10.596], [6.312, 5.433, -10.587], [3.167, 5.432, -10.588], [1.595, 2.711, -10.584], [4.741, 2.71, -10.586], [3.167, -0.015, -10.587], [0.022, 10.882, -10.585], [3.165, 7.25, -9.853], [6.31, 7.252, -9.855], [1.594, 4.528, -9.846], [4.739, 4.527, -9.846], [1.593, 9.974, -9.849], [4.739, 9.974, -9.85], [3.168, 1.802, -9.848], [0.022, 1.803, -9.847], [3.16, 7.253, -7.889], [6.305, 7.254, -7.89], [1.587, 4.53, -7.885], [4.733, 4.529, -7.885], [1.587, 9.977, -7.887], [4.733, 9.976, -7.888], [3.16, 1.805, -7.885], [6.306, 1.806, -7.885], [4.732, 8.162, -7.319], [1.586, 8.162, -7.319], [6.304, 5.44, -7.317], [3.159, 10.886, -7.317], [3.159, 5.439, -7.317], [6.304, 10.886, -7.318], [1.587, 2.715, -7.316], [4.732, 2.714, -7.316], [0.008, -0.005, -5.422], [3.153, -0.005, -5.422], [1.581, 2.719, -5.421], [0.008, 5.444, -5.422], [4.726, 2.72, -5.421], [3.153, 5.444, -5.422], [1.58, 8.167, -5.423], [4.726, 8.167, -5.423], [4.725, 9.984, -4.762], [1.58, 9.984, -4.762], [0.007, 1.812, -4.761], [4.726, 4.536, -4.761], [3.153, 1.812, -4.761], [1.58, 4.536, -4.761], [0.007, 7.26, -4.761], [3.153, 7.26, -4.761], [4.718, 9.988, -2.798], [1.573, 9.988, -2.798], [0.0, 1.816, -2.798], [4.718, 4.54, -2.798], [3.145, 1.816, -2.798], [1.573, 4.54, -2.798], [0.0, 7.264, -2.798], [3.145, 7.264, -2.798], [0.0, 0.0, -2.226], [3.145, 0.0, -2.226], [1.573, 2.724, -2.226], [0.0, 5.448, -2.226], [4.718, 2.724, -2.226], [3.145, 5.448, -2.226], [1.573, 8.172, -2.226], [4.718, 8.172, -2.226], [0.0, 0.0, -0.334], [3.145, 0.0, -0.334], [1.573, 2.724, -0.334], [0.0, 5.448, -0.334], [4.718, 2.724, -0.334], [3.145, 5.448, -0.334], [1.573, 8.172, -0.334], [4.718, 8.172, -0.334], [4.718, 9.988, 0.334], [1.573, 9.988, 0.334], [0.0, 1.816, 0.334], [4.718, 4.54, 0.334], [3.145, 1.816, 0.334], [1.573, 4.54, 0.334], [0.0, 7.264, 0.334], [3.145, 7.264, 0.334], [4.718, 9.988, 2.3], [1.573, 9.988, 2.3], [0.0, 1.816, 2.3], [4.718, 4.54, 2.3], [3.145, 1.816, 2.3], [1.573, 4.54, 2.3], [0.0, 7.264, 2.3], [3.145, 7.264, 2.3], [0.0, 0.0, 2.872], [3.145, 0.0, 2.872], [1.573, 2.724, 2.872], [0.0, 5.448, 2.872], [4.718, 2.724, 2.872], [3.145, 5.448, 2.872], [1.573, 8.172, 2.872], [4.718, 8.172, 2.872], [0.021, -0.026, 4.762], [3.148, -0.005, 4.751], [1.559, 2.722, 4.755], [0.023, 5.451, 4.783], [4.726, 2.738, 4.785], [3.119, 5.435, 4.773], [1.614, 8.198, 4.778], [4.741, 8.128, 4.769], [4.719, 9.96, 5.361], [1.601, 9.999, 5.495], [0.014, 1.781, 5.388], [4.714, 4.59, 5.407], [3.125, 1.81, 5.365], [1.57, 4.511, 5.498], [0.068, 7.274, 5.437], [3.15, 7.24, 5.456], [3.33, 0.087, 7.994], [6.216, 10.808, 7.971], [4.727, 2.735, 7.594], [4.791, 8.102, 7.803], [4.716, 9.904, 7.283], [3.152, 1.836, 7.309], [1.645, 10.081, 7.493], [0.014, 5.465, 7.998], [6.249, 1.736, 7.363], [3.193, 7.206, 7.424], [4.711, 4.568, 7.401], [1.541, 4.439, 7.475], [0.146, 7.294, 7.424], [1.546, 2.546, 8.062], [1.759, 8.265, 8.152], [3.097, 5.389, 8.152], [3.888, 9.514, 10.192], [3.4, 2.343, 10.056], [1.453, 10.968, 10.06], [5.925, 1.699, 10.017], [4.853, 5.006, 10.314], [3.55, 7.153, 10.249], [6.352, 8.773, 10.173], [1.395, 6.582, 10.428], [1.545, 2.144, 9.864], [1.425, 4.122, 9.984], [2.974, 5.33, 9.983], [2.007, 8.52, 9.978], [4.274, 0.47, 9.713], [5.666, 10.639, 9.818], [3.54, 11.507, 11.683], [4.902, 2.797, 12.893], [2.062, 8.85, 11.848], [1.321, 2.327, 11.789], [3.046, 6.869, 13.365], [2.985, 4.746, 11.803], [5.616, 7.828, 12.723], [5.9, -0.242, 11.891], [6.371, 5.218, 12.804], [2.404, 0.969, 14.36], [5.691, 0.774, 14.632], [3.569, 3.986, 14.794], [5.078, 6.405, 15.189], [3.941, 9.366, 14.467], [0.746, 3.43, 14.844], [1.563, 6.207, 15.281], [0.92, 9.05, 14.702], [3.966, 1.748, 16.907], [0.84, 1.654, 17.162], [5.538, 4.422, 17.184], [6.746, 7.347, 17.505], [5.405, -1.014, 17.064], [2.358, 4.438, 17.396], [3.551, 7.364, 17.211], [2.291, -0.895, 17.076]]}}], "notes_on_the_results": {"notes": ["the search could add or remove atoms at the chemical potentials given, as if from a reservoir, and the interface energy includes what that gained; had the two crystals been their only source, with pure elements left over or the alloy's proportions shifted, the same cells would give 0.59 J/m², or less if those elements reacted in turn", "in cell 1 the thin contact has sheared, changed its structure or lost its order, as most atoms in its middle have left its crystal's sites, and the interface energy includes what that gained"]}, "run_times": ["structure search with the learned potential PET-MAD (183 atoms): 783 s on 16 vCPUs (AMD EPYC).", "r²SCAN relaxation in our DFT code (183 atoms): 302 s on 16 vCPUs (AMD EPYC).", "r²SCAN single point in our DFT code (183 atoms): 452 s on 16 vCPUs (AMD EPYC)."]}